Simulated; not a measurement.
{"formula": "Rh4Ge3Sb", "space_group": "Pm", "property": "optical response and colour of a metal", "method": {"name": "r²SCAN", "program": "dft", "known_error": "In our tests on 21 metals, its reflectance near 633 nm missed the measured one by 4 percentage points in the median, but by 19 to 28 in copper, TiN and AuAl₂, and in an earlier test by 38 in VN."}, "notes": ["The spectrum is that of independent particles, without local fields or spin–orbit coupling. The free electrons' damping isn't calculated, but taken as 0.1 eV. The transitions between bands are smeared by 0.1 eV, and their lifetimes, which would smooth peaks and dips, are left out.", "A reflectance is a flat surface's at normal incidence, and the colour is that of its mirror reflection in daylight. They and ε are means over polarisations. The film is free-standing and has that mean ε, and the sunlight is AM1.5G. The sphere is far smaller than the wavelength, and a value for a range is a mean over photon energy.", "The lowest plasmon is taken as the first energy at which ε₁ rises through zero with an ε₂ under 2, or under 5 if that zero is sharp. The strongest peak of energy loss can lie far higher. Over 8 eV ε₁ often grazes zero, so the plasmon can be many eV wide, and another zero could have counted. Its energy hasn't been tested against measurement."], "values": {"unscreened_plasma_energy_of_free_electrons_eV": 3.61, "least_unscreened_plasma_energy_over_polarisations_eV": 1.86, "polarisation_of_plasmon_and_onset": "in the direction in which the crystal conducts best", "lowest_plasmon_eV": 19.59, "interband_onset_eV": null, "reflectance_percent": {"450 nm": 48, "550 nm": 52, "633 nm": 51, "650 nm": 51}, "permittivity_at_633_nm": {"ε1": 11, "ε2": 22}, "interband_ε2": {"0.5 eV": 13, "0.75 eV": 11, "1 eV": 10, "1.25 eV": 13, "1.5 eV": 18, "2 eV": 22, "3 eV": 16, "5 eV": 13}, "colour_CIELAB": {"L*": 77, "a*": -2, "b*": 3, "C*": 4}, "sunlight_absorbed_by_an_opaque_piece_percent": 50, "daylight_through_a_10_nm_film_percent": 21, "width_of_hyperbolic_range_eV": 0.16, "absorption_of_a_small_sphere_in_water_um2_per_um3": {"400 to 700 nm": 11, "700 to 1350 nm": 3.7}, "mean_interband_ε2_from_800_to_2500_nm": 12}, "structure": {"cell": {"a": 5.671, "b": 3.524, "c": 6.433, "beta": 90.13}, "sites": [["Rh", "1a", 0, 0, 0], ["Rh", "1a", 0.4876, 0, 0.891], ["Rh", "1b", -0.0043, 0.5, 0.421], ["Rh", "1b", 0.4903, 0.5, 0.5028], ["Ge", "1a", 0.2875, 0, 0.2891], ["Ge", "1a", 0.8011, 0, 0.6318], ["Ge", "1b", 0.1829, 0.5, 0.7778], ["Sb", "1b", 0.68, 0.5, 0.1292]], "relaxed_in": "r²SCAN", "starting_structure": "a calculated one from the Open Quantum Materials Database"}, "ground_state": {"method": "r²SCAN", "program": "dft", "energy_above_hull_meV_per_atom": 22, "magnetic_order": "none"}, "notes_on_the_results": {"notes": ["The free electrons' plasma energy is 3.61 eV (5.3 along b, 2.8 at 3° from c and 1.9 nearly perpendicular to the bc plane). The plasmon is given for light polarised in the direction in which the crystal conducts best. That polarisation's ε₁ first rises through zero at 1.01 eV, but with an ε₂ of 13 that is too damped to count as a plasmon. The lowest zero that is sharp, or has little loss, is the plasmon at 19.59 eV.", "Up to 8 eV, the mean ε₂ of the transitions between bands has a local peak of 22 at 1.9 eV. For light polarised in the direction in which the crystal conducts best, the ε₂ of the transitions between bands is already over 1 at 0.3 eV, the lowest energy that is looked at, so no onset is given. A clear window, in which it stays under 1 just above the plasmon, is looked for only where the plasmon lies under 5 eV.", "At 633 nm, by axis, ε is 4.4 + 21i along b, 10 + 31i along c and 19 + 15i along a. Depending on the polarisation, the reflectance runs from 46 to 57%, a contrast of 11 points.", "The absorption of a small sphere of it in water has no strong, clear peak between 0.5 and 5 eV, but rises to 38 μm² per μm³ by 5 eV. The sphere's plasmon needs ε₁ near −3.5 and a small ε₂.", "From 0.68 eV to 0.84 eV the crystal is hyperbolic: ε₁ is negative for one polarisation and positive for another, and in both larger in size than ε₂. The loss matters least at 0.80 eV, where ε is −18 + 13i along b and 13 + 9.9i at 28° from a. Its lower end is set by the positive ε₁, and just beyond it ε is 10 + 10i at 16° from a. Its upper end is set by the negative ε₁, and just beyond it ε is −13 + 13i along b.", "The remaining notes are on the crystal's structure and ground state.", "The crystal lies 22 meV per atom above another structure of this formula, one from our own calculations in space group Pmc2_1."]}, "run_times": {"this_property": ["r²SCAN single point with independent-particle optics (8 atoms, 450 k-points, 225-point k-mesh for the optics, 123 bands, k·p interpolation between the k-points): 2.4 min on 4 vCPUs (AMD EPYC)."]}}